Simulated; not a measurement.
{"formula": "Pd2Pt3Ag", "space_group": "P-3m1", "property": "optical response and colour of a metal", "method": {"name": "r²SCAN", "program": "dft", "known_error": "In our tests on 21 metals, its reflectance near 633 nm missed the measured one by 4 percentage points in the median, but by 19 to 28 in copper, TiN and AuAl₂, and in an earlier test by 38 in VN."}, "notes": ["The spectrum is that of independent particles, without local fields or spin–orbit coupling. The free electrons' damping isn't calculated, but taken as 0.1 eV. The transitions between bands are smeared by 0.1 eV, and their lifetimes, which would smooth peaks and dips, are left out.", "A reflectance is a flat surface's at normal incidence, and the colour is that of its mirror reflection in daylight. They and ε are means over polarisations. The film is free-standing and has that mean ε, and the sunlight is AM1.5G. The sphere is far smaller than the wavelength, and a value for a range is a mean over photon energy.", "These are the figures of the magnetic order that is given, and can change much with that order. The plasma energy and colour can be far off if the moments are false.", "The lowest plasmon is taken as the first energy at which ε₁ rises through zero with an ε₂ under 2, or under 5 if that zero is sharp."], "caution": "The crystal's structure or ground state is in some doubt; see the notes after the results.", "values": {"unscreened_plasma_energy_of_free_electrons_eV": 6.39, "least_unscreened_plasma_energy_over_polarisations_eV": 4.39, "polarisation_of_plasmon_and_onset": "across c", "lowest_plasmon_eV": null, "interband_onset_eV": null, "reflectance_percent": {"450 nm": 65, "550 nm": 69, "633 nm": 74, "650 nm": 75}, "permittivity_at_633_nm": {"ε1": -18, "ε2": 18}, "interband_ε2": {"0.5 eV": 128, "0.75 eV": 72, "1 eV": 40, "1.25 eV": 31, "1.5 eV": 27, "2 eV": 17, "3 eV": 10, "5 eV": 4.7}, "plasmonic_quality_−ε1/ε2_at_633_nm": 0.99, "colour_CIELAB": {"L*": 87, "a*": 2, "b*": 4, "C*": 5}, "sunlight_absorbed_by_an_opaque_piece_percent": 24, "daylight_through_a_10_nm_film_percent": 23, "width_of_hyperbolic_range_eV": 0.0, "absorption_of_a_small_sphere_in_water_um2_per_um3": {"400 to 700 nm": 15, "700 to 1350 nm": 2.6}, "mean_interband_ε2_from_800_to_2500_nm": 53}, "structure": {"cell": {"a": 2.767, "c": 13.944}, "sites": [["Pd", "2d", "1/3", "2/3", 0.1634], ["Pt", "1a", 0, 0, 0], ["Pt", "2d", "1/3", "2/3", 0.6715], ["Ag", "1b", 0, 0, 0.5]], "relaxed_in": "r²SCAN", "starting_structure": "a calculated one from the Open Quantum Materials Database"}, "ground_state": {"method": "r²SCAN", "program": "dft", "energy_above_hull_meV_per_atom": 11, "magnetic_order": "ferromagnetic", "kind_of_order_is_decided_in_this_method": false}, "notes_on_the_results": {"notes": ["The free electrons' plasma energy is 6.39 eV (7.2 across c and 4.4 along c). The plasmon is given for light polarised across c, where the crystal conducts best. That polarisation's ε₁ first rises through zero at 6.87 eV, but with an ε₂ of 3.6 that is too damped to count as a plasmon. With such a loss a zero counts only if its width is under a fifth of its energy, and this one's width is more than that energy. That polarisation has no plasmon up to 24 eV.", "For light polarised across c, the ε₂ of the transitions between bands is already over 1 at 0.3 eV, the lowest energy that is looked at, so no onset is given.", "At 633 nm, depending on the polarisation, it reflects 76% across c and 72% along c, a contrast of 4 points.", "The absorption of a small sphere of it in water has no strong, clear peak between 0.5 and 5 eV, but rises to 105 μm² per μm³ by 5 eV. The sphere's plasmon needs ε₁ near −3.5 and a small ε₂.", "From 6.19 eV to 6.87 eV, ε₁ is negative for one polarisation and positive for another. But to count as hyperbolic it has to be larger in size than ε₂ in both, and no such range is 0.05 eV wide. Within that stretch it comes nearest at 6.48 eV, where ε is −0.29 + 3.9i across c and 0.24 + 3.6i along c.", "The remaining notes are on the crystal's structure and ground state.", "The magnetic order is undecided, since the lowest states are too close to rank with confidence. DFT often gives a metal weak moments that the real one lacks, so this one's may not be real.", "The moments vanish in a run with spin–orbit coupling, so the magnetic order that is given may exist only without it."]}, "run_times": {"this_property": ["r²SCAN single point with independent-particle optics (6 atoms, 1,296 k-points, 114 bands, k·p interpolation between the k-points, spin-polarised): 3.9 min on 4 vCPUs (AMD EPYC)."]}}